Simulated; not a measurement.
{"formula": "BaMg(CO3)2", "space_group": "R-3m", "property": "phonon spectrum", "method": {"name": "harmonic phonons by finite displacements in r²SCAN", "program": "Our DFT code for the forces and phonopy 4.13 for the interpolation, with our own scripts for the force constants and sums", "known_error": "In our tests of r²SCAN, 11 of 136 crystals with a measured structure had an imaginary mode, and in 7 crystals whose lowest mode was at 20i to 73i cm⁻¹, VASP's lay within 9 cm⁻¹ of it."}, "notes": ["The force constants are from frozen waves at 8 distinct wavevectors, on a superlattice that is at least 16 Å across.", "The LO–TO splitting is from Born charges and ε∞ found by perturbation theory in our DFT code with r²SCAN.", "The optical frequencies at Γ are without the shift of the longitudinal modes.", "The zone's boundary is listed only where a wave doubles the cell.", "The dispersion's lines are in the reciprocal axes of the conventional cell, and run from Γ up to the wave that doubles the primitive cell. A point with * is interpolated, which is least sure for the lowest branches, and can make a real mode imaginary. At ζ = 0 the longitudinal modes have their shift for that direction.", "A negative frequency is an imaginary one.", "Wavevectors q are in the reciprocal axes of the conventional cell.", "The remaining notes are on the crystal's structure and ground state.", "The gap in r²SCAN is typically 20 to 30% too narrow, by our tests."], "caution": "Some of these results are doubtful; see the notes after them.", "values": {"has_imaginary_modes": true, "most_imaginary_frequency_cm-1": -69, "most_imaginary_at": "q = (0, 0, 3/2)", "highest_frequency_cm-1": 1582, "optical_frequencies_at_gamma_cm-1": [-52, 95, 114, 114, 118, 118, 122, 198, 198, 270, 270, 291, 343, 343, 367, 695, 695, 696, 696, 867, 874, 1135, 1136, 1456, 1456, 1462, 1462], "highest_longitudinal_frequency_at_gamma_cm-1": 1582, "frequencies_at_zone_boundary_cm-1": {"q = (0, 0, 3/2)": [-69, -23, -23, 80, 80, 98, 98, 104, 106, 158, 235, 235, 250, 250, 279, 351, 351, 434, 695, 695, 696, 696, 877, 878, 1136, 1136, 1436, 1436, 1484, 1484], "q = (0, 1/2, 1)": [38, 67, 68, 82, 96, 119, 149, 184, 185, 198, 213, 247, 255, 259, 322, 345, 353, 387, 688, 697, 703, 710, 869, 870, 1122, 1126, 1426, 1472, 1484, 1569], "q = (1/2, 0, 1/2)": [54, 75, 85, 88, 103, 112, 135, 171, 189, 224, 228, 235, 246, 254, 318, 344, 356, 370, 687, 698, 703, 713, 868, 871, 1123, 1126, 1446, 1461, 1499, 1561]}, "dispersion_cm-1": {"(ζ, 0, 0)": {"ζ = 0": [-52, 0, 0, 0, 95, 114, 114, 118, 122, 145, 198, 212, 270, 270, 291, 343, 367, 429, 695, 696, 696, 696, 867, 874, 1135, 1136, 1456, 1462, 1462, 1582], "ζ = 3/4": [41, 62, 70, 78, 87, 116, 131, 147, 152, 170, 226, 238, 246, 268, 281, 347, 375, 389, 691, 697, 698, 705, 870, 874, 1129, 1130, 1440, 1473, 1476, 1530], "ζ = 1*": [-64, 23, 23, 73, 73, 88, 101, 107, 107, 163, 226, 226, 256, 256, 282, 350, 350, 434, 695, 695, 696, 696, 876, 880, 1135, 1137, 1439, 1439, 1480, 1480], "ζ = 3/2": [38, 67, 68, 82, 96, 119, 149, 184, 185, 198, 213, 247, 255, 259, 322, 345, 353, 387, 688, 697, 703, 710, 869, 870, 1122, 1126, 1426, 1472, 1484, 1569]}, "(ζ, ζ, 0)": {"ζ = 0": [-52, 0, 0, 0, 95, 114, 114, 118, 122, 145, 198, 212, 270, 270, 291, 343, 367, 429, 695, 696, 696, 696, 867, 874, 1135, 1136, 1456, 1462, 1462, 1582], "ζ = 1/3*": [68, 89, 92, 96, 107, 114, 174, 185, 198, 201, 214, 221, 259, 279, 316, 343, 349, 364, 694, 700, 702, 705, 869, 869, 1122, 1123, 1443, 1476, 1480, 1567], "ζ = 1/2": [38, 67, 68, 82, 96, 119, 149, 184, 185, 198, 213, 247, 255, 259, 322, 345, 353, 387, 688, 697, 703, 710, 869, 870, 1122, 1126, 1426, 1472, 1484, 1569]}, "(0, 0, ζ)": {"ζ = 0": [-52, 0, 0, 0, 95, 114, 114, 118, 118, 173, 198, 198, 270, 270, 291, 343, 343, 434, 695, 695, 696, 696, 874, 881, 1136, 1136, 1456, 1456, 1462, 1462], "ζ = 3/4*": [-59, 28, 28, 70, 80, 80, 99, 112, 112, 168, 218, 218, 260, 260, 285, 348, 348, 434, 695, 695, 696, 696, 875, 880, 1135, 1137, 1443, 1443, 1476, 1476], "ζ = 3/2": [-69, -23, -23, 80, 80, 98, 98, 104, 106, 158, 235, 235, 250, 250, 279, 351, 351, 434, 695, 695, 696, 696, 877, 878, 1136, 1136, 1436, 1436, 1484, 1484]}}, "density_of_states": {"bin_width_cm-1": 100, "percent_of_modes": [14, 17, 16, 11, 1, 0, 8, 5, 7, 0, 0, 7, 0, 0, 10, 3], "percent_imaginary": 0.8}, "mean_frequency_cm-1": null, "zero_point_energy_meV_per_atom": null, "vibrational_entropy_J_per_K_mol_atoms": null, "isochoric_heat_capacity_J_per_K_mol_atoms": null}, "structure": {"cell": {"a": 5.034, "c": 16.578}, "sites": [["Ba", "3a", 0, 0, 0], ["Mg", "3b", 0, 0, 0.5], ["C", "6c", 0, 0, 0.2404], ["O", "18h", 0.1471, 0.8529, 0.2426]], "relaxed_in": "r²SCAN", "starting_structure": "a calculated one from the Materials Project"}, "ground_state": {"method": "r²SCAN", "program": "our DFT code", "energy_above_hull_meV_per_atom": 2, "magnetic_order": "none"}, "notes_on_the_results": {"notes": ["There are imaginary modes at 3 of the 8 wavevectors that were calculated. The lowest calculated mode is 69i cm⁻¹ at q = (0, 0, 3/2). It has 100% of its kinetic energy on O, and moves the atoms mostly perpendicular to c. O moves furthest. So the crystal would distort at 0 K, unless zero-point motion prevents it. Heat can make such a structure stable, which harmonic phonons can't show.", "The sums over the modes don't count as values, since they need every mode to be real. With every imaginary mode, which is 0.8% of all, taken as a real one of the same size, the sums over the zone give a mean frequency of 542 cm⁻¹, a zero-point energy of 100.7 meV per atom, and at 298 K an entropy of 19.9 and a heat capacity of 15.9 J/(K·mol of atoms). The lowest gap in the spectrum runs from 322 to 343 cm⁻¹."]}, "run_times": {"this_property": ["Our DFT code, r²SCAN single point, 11 runs (10 atoms, 128 k-points): 9 to 17 s each on 4 vCPUs (AMD EPYC), summing to 2.7 min.", "Our DFT code, r²SCAN single point, 58 runs: from 6 s (20 atoms, 64 k-points) to 19 s (40 atoms, 32 k-points) on 16 vCPUs (AMD EPYC), summing to 13 min.", "Our DFT code, r²SCAN DFPT permittivity and Born charges with their ground state (10 atoms, 108 k-points, further k-points of its own for the field's response): 6 s on 16 vCPUs (AMD EPYC).", "phonopy, phonon spectrum and thermal properties from given force constants (10 atoms): 3 s on 4 vCPUs (Intel Xeon).", "phonopy, phonon density of states from given force constants (10 atoms): 3 s on 4 vCPUs (Intel Xeon).", "phonopy, phonon dispersion from given force constants (10 atoms): 2 s on 4 vCPUs (Intel Xeon).", "Together these used 3.6 vCPU-hours."]}}